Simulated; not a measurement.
{"formula": "Ti3Mn2In", "space_group": "P4/mmm", "property": "electric field gradients and quadrupole couplings", "method": {"name": "r²SCAN", "program": "dft", "known_error": "In our tests on 74 crystals, 83 quadrupole couplings of various elements lay typically 10% from the measured ones, and within 25% four times in five, though small ones can be far off."}, "notes": ["The gradients are for atoms at rest. Vzz is the tensor's principal value of largest size. A coupling is the size of eQVzz/h, for the isotope's tabulated quadrupole moment Q (Stone, IAEA, INDC(NDS)-0833, 2021). A site's number counts its element's sites in the structure's order.", "Spin–orbit coupling is left out, which can move the gradients at and beside In. In our tests it moved some heavy elements' by next to nothing, and Bi's in Bi₂Se₃ by over half."], "caution": "Some of these results are doubtful; see the notes after them.", "values": {"sites": {"Ti1": {"Vzz_1e21_V_per_m2": -2.22, "asymmetry": 0.0, "isotope": "49Ti", "quadrupole_coupling_size_MHz": 13.3, "highest_NQR_line_MHz": 2.84}, "Ti2": {"Vzz_1e21_V_per_m2": 3.0, "asymmetry": 0.0, "isotope": "49Ti", "quadrupole_coupling_size_MHz": 17.9, "highest_NQR_line_MHz": 3.84}, "Mn": {"Vzz_1e21_V_per_m2": 2.83, "asymmetry": 0.0, "isotope": "55Mn", "quadrupole_coupling_size_MHz": 22.6, "highest_NQR_line_MHz": 6.78}, "In": {"Vzz_1e21_V_per_m2": -2.57, "asymmetry": 0.0, "Vzz_axis": "along c (towards a neighbouring Mn)", "isotope": "115In", "quadrupole_coupling_size_MHz": 47.9, "highest_NQR_line_MHz": 7.98}}}, "structure": {"cell": {"a": 3.057, "c": 9.637}, "sites": [["Ti", "1a", 0, 0, 0], ["Ti", "2g", 0, 0, 0.2916], ["Mn", "2h", 0.5, 0.5, 0.1591], ["In", "1d", 0.5, 0.5, 0.5]], "relaxed_in": "r²SCAN", "starting_structure": "a calculated one from the Open Quantum Materials Database"}, "ground_state": {"method": "r²SCAN", "program": "dft", "energy_above_hull_meV_per_atom": 46, "magnetic_order": "none"}, "notes_on_the_results": {"notes": ["By Löwdin's projections, In's p orbital along the axis of Vzz holds 0.99 electrons, and the two across it 0.84 each on average. These counts move charge from anions to cations, so they compare only between sites with like neighbours, and to about 0.03 electron. In our tests an imbalance of under 0.2 electron followed the gradient poorly.", "At Ti1, Ti2 and Mn, a coarser mesh of k-points may change the gradient by up to a quarter, or by 0.04 × 10²¹ V/m² where it is small."]}, "run_times": {"this_property": ["r²SCAN single point with electric field gradients (6 atoms, 4,332 k-points): 15 s on 16 vCPUs (AMD EPYC).", "r²SCAN single point with electric field gradients (6 atoms, 2,048 k-points): 20 s on 4 vCPUs (AMD EPYC).", "r²SCAN single point (6 atoms, 972 k-points): 19 s on 4 vCPUs (AMD EPYC).", "Together these used 6.6 vCPU-minutes."]}}